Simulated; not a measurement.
{"formula": "Ta6Nb", "space_group": "R-3", "property": "relaxed structure and formation energy", "method": {"name": "r²SCAN", "program": "dft", "known_error": "On alloys and other crystals with few anions or none in our tests, it missed measured formation enthalpies by 0.05 eV per atom and volumes by 1.5% on average. Its competing phases and elements may have used one too. Put on one zero, their energies agreed within 0.13 meV per atom in nine of ten, but about one magnetic run in fifty ended in another state."}, "notes": ["A learned potential took the relaxation's first steps, and DFT finished it. No distortion of lower symmetry was looked for, except any that an order of spins or orbitals brings, so the crystal may be unstable against one.", "The values with spin–orbit coupling rest on a further run, with no atom moved. All the others leave it out.", "The hull is built from a list of measured and predicted phases of these elements, in the same method. Most of those were relaxed by a learned potential and then loosely by DFT, which in a few left the potential's cell as it was.", "In our tests the cohesive energies of 22 transition metals missed by 0.4 eV per atom on average, and a compound carries its elements' errors in proportion.", "The states at the Fermi level are averaged over about 0.1 eV.", "The formation energy is relative to bcc Ta and bcc Nb.", "Our list of phases has no other structure of this formula, so none was compared."], "structure": {"cell": {"a": 12.365, "c": 2.863}, "sites": [["Ta", "18f", 0.0476, 0.2382, 0.6743], ["Nb", "3a", 0, 0, 0]], "relaxed_in": "r²SCAN", "before_relaxation": {"source": "a calculated one from the Alexandria database", "space_group": "R-3", "cell": {"a": 12.468, "c": 2.849}, "sites": [["Ta", "18f", 0.0477, 0.2384, 0.6733], ["Nb", "3a", 0, 0, 0]]}}, "values": {"formation_energy_eV_per_atom": -0.001, "energy_above_hull_meV_per_atom": 7, "cohesive_energy_eV_per_atom": 7.74, "band_gap_eV": 0.0, "states_at_fermi_level_per_eV_per_atom": 1.24, "unenhanced_sommerfeld_coefficient_mJ_per_K2_per_mol_of_atoms": 2.92, "density_g_per_cm3": 15.49, "volume_Å3_per_atom": 18.05, "magnetic_order": "none", "formation_energy_with_spin_orbit_eV_per_atom": -0.003, "band_gap_with_spin_orbit_eV": 0.0, "states_at_fermi_level_with_spin_orbit_per_eV_per_atom": 1.26, "dimensions_of_bonding": 3, "is_polar": false, "nearest_neighbours_Å": {"Ta–Ta": 2.85, "Ta–Nb": 2.86}, "neighbours": {"Ta": "12 Ta (7 at 2.85 to 2.88 and 5 at 3.28 to 3.33 Å) and 2 Nb at 2.86 and 3.32 Å", "Nb": "12 Ta (6 at 2.86 and 6 at 3.32 Å) and 2 Nb at 2.86 Å"}, "lowest_mixture_of_other_formulas": [{"formula": "Ta", "space_group": "P-42_1m", "share_of_atoms": 0.762, "formation_energy_eV_per_atom": -0.01, "lies_below_the_elements_reference": true, "structure_is_from": "the Materials Project"}, {"formula": "Ta2Nb3", "space_group": "C2/m", "share_of_atoms": 0.238, "formation_energy_eV_per_atom": -0.005, "structure_is_by_analogy": true}], "energy_above_that_mixture_meV_per_atom": 7}, "notes_on_the_results": {"notes": ["The relaxed crystal is itself among the listed phases, one from Alexandria.", "No lower state came from starting with parallel or opposed spins."]}, "run_times": {"relaxation_and_ground_state": ["The learned potential PET-MAD, first guess at the structure, which DFT may not use (7 atoms): 12 s on 4 vCPUs (AMD EPYC).", "r²SCAN single point, 7 runs (7 atoms): from 8 s (80 k-points, spin-polarised) to 21 s (864 k-points) on 4 vCPUs (AMD EPYC), summing to 96 s.", "r²SCAN single point, 3 runs (spin-polarised, light settings): from 7 s (14 atoms, 135 k-points) to 11 s (7 atoms, 270 k-points) on 16 vCPUs (AMD EPYC), summing to 29 s.", "r²SCAN relaxation, 2 runs (7 atoms): 7 s (350 k-points, 5 steps) and 13 s (864 k-points, 4 steps) on 16 vCPUs (AMD EPYC).", "r²SCAN single point with band energies (7 atoms, 350 k-points, bands at 354 k-points): 8 s on 16 vCPUs (AMD EPYC).", "r²SCAN single point with density of states (7 atoms, 160 k-points, 1,280-point k-mesh for the density of states): 9 s on 16 vCPUs (AMD EPYC).", "r²SCAN+SOC single point with density of states (7 atoms, 160 k-points, 1,280-point k-mesh for the density of states): 17 s on 16 vCPUs (AMD EPYC).", "Together these used 29 vCPU-minutes."]}}